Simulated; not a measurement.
{"material": "GaN with Ge on 6.25% of the cation sites and compensating vacancies on 2.08% of the cation sites, stress-free", "series": ["Wurtzites with 3 Ge on cation sites and 1 cation vacancy, in a cell of 48 formula units, stress-free: the host changes", "GaN with 3 X on cation sites and 1 cation vacancy, in a cell of 48 formula units, stress-free: the element X changes", "GaN with 3n Ge on cation sites and n cation vacancies, in a cell of 48 formula units, stress-free: the number n changes"], "method": "Plane-wave PAW DFT in our DFT code, with static nuclei, in a neutral periodic cell of 48 formula units, Ga44Ge3N48. Structures were searched with the learned potential PET-MAD, which also proposed the steps, and relaxed on r²SCAN+rVV10's forces at the k-point (¼, ¼, ¼). Values in r²SCAN, PBEsol and LDA are each relaxed again in that functional, on its own lattice, and HSE06's are single points on the r²SCAN+rVV10 structures. Energies, gaps and charges are taken on four k-points that include Γ, after a search for lower electronic states, which also tries spin in the main method, and in the others if the gap is narrow. A gap is between the last filled and the first empty level there, a defect's included. The smooth cutoff is centred at 570 eV, or 510 eV in HSE06. The cell's size and c/a are free, and it keeps its hexagonal or cubic shape. The cations are in one fixed quasi-random arrangement. Coordinations are Hoppe's effective ones, with their weighted bond lengths. PET-MAD tried each compensating vacancy or guest anion on each site in turn, separately in each stress-free phase. The layered structure is the wurtzite's own cell, relaxed with each column's mean buckling held at zero, so it needn't be a minimum. Rock salt and zinc blende have a quasi-random arrangement of their own. Two cells' levels are lined up by the mean electrostatic potential at their N atoms. There is no vibrational, surface or interface energy.", "known_errors": ["The checks against measurements give mean differences, for r²SCAN+rVV10 unless another method is named. Our marks were set beforehand. A value's is in brackets, and changes between compositions or stresses have to be within 50% of their size, with 80% going the right way.", "The lattice constant a, against AlScN and GaScN films: 0.8% off on 13 values (mark 1%); the changes are 31% off; 9 of 9 go the right way. This met our marks.", "The ratio c/a, against AlScN, AlBN, GaScN and ZnMgO films: 0.9% off on 20 values (mark 1.5%); the changes are 33% off; 12 of 12 go the right way. This met our marks.", "The HSE06 gap, against AlScN, AlBN, AlYN and ZnMgO films: 12% off on 13 values (mark 10%); the changes are 39% off; 7 of 8 go the right way. This missed our marks.", "The dopant's share past which rock salt is lower than wurtzite, against where it first appears in films: 33% off on 4 values (mark 25%). This missed our marks. It's 49% against 35 to 40% in AlScN, 37% against 58% in ZnMgO, and 19% against 30% in AlCrN.", "Other dopants weren't checked, nor the effects of vacancies or strain.", "VASP's r²SCAN+rVV10 differs by 1% on 7 energies (of 339 meV per formula unit on average).", "In undoped crystals, on 33 energies (of 350 meV per formula unit on average), the differences from the RPA are 3% for r²SCAN+rVV10, 5% for r²SCAN, 9% for PBEsol, 6% for LDA and 4% for HSE06.", "A doped cell's stress-free phases are searched twice, the second time harder. So a lower form may remain.", "Another quasi-random arrangement of the dopants changed 36 energies between phases by 5% on average, and 27 meV per formula unit at most."], "energy_over_the_wurtzite_phase_meV_per_formula_unit": {"layered hexagonal (held flat)": {"r²SCAN+rVV10": 451.7, "r²SCAN": 457.2, "PBEsol": 430.0, "LDA": 446.0, "HSE06": 452.3, "methods_agree_on_the_sign": "yes"}, "rock salt": {"r²SCAN+rVV10": 824.4, "r²SCAN": 878.9, "PBEsol": 788.4, "LDA": 805.1, "HSE06": 887.6, "methods_agree_on_the_sign": "yes"}, "zinc blende": {"r²SCAN+rVV10": 17.8, "r²SCAN": 18.2, "PBEsol": 15.7, "LDA": 15.1, "HSE06": 23.4, "methods_agree_on_the_sign": "yes"}}, "lowest_of_these": {"r²SCAN+rVV10": "wurtzite", "r²SCAN": "wurtzite", "PBEsol": "wurtzite", "LDA": "wurtzite", "HSE06": "wurtzite"}, "changes": {"from": "GaN, stress-free", "the layered hexagonal (held flat) phase's energy over the wurtzite phase's, in meV per formula unit": {"r²SCAN+rVV10": -38.5, "r²SCAN": -38.2, "PBEsol": -38.1, "LDA": -41.0, "HSE06": -37.4, "methods_agree_on_the_sign": "yes"}, "the rock salt phase's energy over the wurtzite phase's, in meV per formula unit": {"r²SCAN+rVV10": -66.9, "r²SCAN": -68.2, "PBEsol": -72.1, "LDA": -75.5, "HSE06": -67.5, "methods_agree_on_the_sign": "yes"}, "the zinc blende phase's energy over the wurtzite phase's, in meV per formula unit": {"r²SCAN+rVV10": 4.1, "r²SCAN": 4.2, "PBEsol": 4.1, "LDA": 4.3, "HSE06": 4.5, "methods_agree_on_the_sign": "yes"}, "the wurtzite phase's gap, in eV": {"r²SCAN+rVV10": -1.18, "r²SCAN": -1.18, "PBEsol": -1.16, "LDA": -1.19, "HSE06": -1.16, "methods_agree_on_the_sign": "yes"}, "the wurtzite phase's last filled and first empty levels, in eV": {"HSE06": [1.14, -0.02]}}, "phases": {"wurtzite": {"search": "PET-MAD relaxed 91 starts, of which 91 kept this phase, and r²SCAN+rVV10 refined 12.", "r²SCAN+rVV10": {"a_A": 3.175, "c_A": 5.171, "c_over_a": 1.629, "mean_u": 0.3767, "least_and_most_buckling_of_a_column_A": [0.51, 0.71], "volume_per_cation_site_A3": 22.56, "by_element": {"Ga": {"coordination": 4.0, "bond_A": 1.941, "bader_charge_e": 1.67}, "Ge": {"coordination": 3.9, "bond_A": 1.868, "bader_charge_e": 2.08}, "N": {"coordination": 3.9, "bond_A": 1.936, "bader_charge_e": -1.66}}}, "r²SCAN": {"a_A": 3.182, "c_A": 5.181}, "PBEsol": {"a_A": 3.181, "c_A": 5.182}, "LDA": {"a_A": 3.151, "c_A": 5.137}, "gap_eV": {"r²SCAN+rVV10": 1.19, "r²SCAN": 1.18, "PBEsol": 0.73, "LDA": 0.94, "HSE06": 2.1}, "lowest_sites_found": [{"what": "cation vacancy", "bonded_sites": ["N", "N", "N", "N"], "nearest_dopant_A": 3.2}]}, "layered hexagonal (held flat)": {"r²SCAN+rVV10": {"a_A": 3.292, "c_A": 4.715, "c_over_a": 1.432, "mean_u": 0.5, "least_and_most_buckling_of_a_column_A": [0.0, 0.0], "volume_per_cation_site_A3": 22.13, "by_element": {"Ga": {"coordination": 3.5, "bond_A": 1.932, "bader_charge_e": 1.71}, "Ge": {"coordination": 3.8, "bond_A": 1.878, "bader_charge_e": 2.12}, "N": {"coordination": 3.5, "bond_A": 1.929, "bader_charge_e": -1.7}}}, "r²SCAN": {"a_A": 3.293, "c_A": 4.762}, "PBEsol": {"a_A": 3.3, "c_A": 4.725}, "LDA": {"a_A": 3.272, "c_A": 4.676}, "gap_eV": {"r²SCAN+rVV10": 1.67, "r²SCAN": 1.65, "PBEsol": 1.19, "LDA": 1.44, "HSE06": 2.53}, "last_filled_and_first_empty_levels'_shifts_from_the_wurtzite_phase_eV": {"HSE06": [-0.48, -0.05]}}, "rock salt": {"search": "PET-MAD relaxed 91 starts, of which 91 kept this phase, and r²SCAN+rVV10 refined 10.", "r²SCAN+rVV10": {"a_A": 4.207, "volume_per_cation_site_A3": 18.61, "by_element": {"Ga": {"coordination": 5.9, "bond_A": 2.102, "bader_charge_e": 1.76}, "Ge": {"coordination": 5.9, "bond_A": 2.023, "bader_charge_e": 2.14}, "N": {"coordination": 5.8, "bond_A": 2.096, "bader_charge_e": -1.75}}}, "r²SCAN": {"a_A": 4.216}, "PBEsol": {"a_A": 4.218}, "LDA": {"a_A": 4.181}, "gap_eV": {"r²SCAN+rVV10": 1.13, "r²SCAN": 1.11, "PBEsol": 0.52, "LDA": 0.56, "HSE06": 1.89}, "last_filled_and_first_empty_levels'_shifts_from_the_wurtzite_phase_eV": {"HSE06": [-1.0, -1.22]}, "lowest_sites_found": [{"what": "cation vacancy", "bonded_sites": ["N", "N", "N", "N", "N", "N"], "nearest_dopant_A": 3.0}]}, "zinc blende": {"search": "PET-MAD relaxed 91 starts, of which 91 kept this phase, and r²SCAN+rVV10 refined 7.", "r²SCAN+rVV10": {"a_A": 4.485, "volume_per_cation_site_A3": 22.56, "by_element": {"Ga": {"coordination": 4.0, "bond_A": 1.942, "bader_charge_e": 1.66}, "Ge": {"coordination": 3.9, "bond_A": 1.872, "bader_charge_e": 2.06}, "N": {"coordination": 3.9, "bond_A": 1.936, "bader_charge_e": -1.65}}}, "r²SCAN": {"a_A": 4.495}, "PBEsol": {"a_A": 4.495}, "LDA": {"a_A": 4.454}, "gap_eV": {"r²SCAN+rVV10": 1.17, "r²SCAN": 1.15, "PBEsol": 0.72, "LDA": 0.92, "HSE06": 2.06}, "last_filled_and_first_empty_levels'_shifts_from_the_wurtzite_phase_eV": {"HSE06": [-0.15, -0.18]}, "lowest_sites_found": [{"what": "cation vacancy", "bonded_sites": ["N", "N", "N", "N"], "nearest_dopant_A": 3.2}]}}, "r²SCAN+rVV10_structure_of_the_wurtzite_phase": {"cell_A": [[9.524, 0.0, 0.0], [0.0, 10.997, 0.0], [0.0, 0.0, 10.341]], "fractional_positions": {"Ga": "0.9999 0.0002 0.0002; 0.1662 0.2501 0.0013; 0.9985 0.1679 0.2518; 0.1666 0.4175 0.2530; 0.9997 0.0017 0.5014; 0.1647 0.2526 0.4990; 0.9994 0.1668 0.7503; 0.1649 0.4162 0.7499; 0.9994 0.4993 0.0003; 0.1663 0.7496 0.9998; 0.0006 0.6648 0.2506; 0.1670 0.9174 0.2494; 0.9942 0.4984 0.4987; 0.1672 0.7470 0.5006; 0.9986 0.6656 0.7494; 0.1653 0.9151 0.7502; 0.3333 0.0000 0.0001; 0.5001 0.2485 0.0000; 0.3350 0.1680 0.2504; 0.5005 0.4177 0.2554; 0.5048 0.2555 0.4984; 0.3322 0.1692 0.7501; 0.3314 0.4996 0.0003; 0.5004 0.7497 0.9982; 0.3323 0.6645 0.2505; 0.5003 0.9168 0.2507; 0.3391 0.4971 0.4978; 0.5009 0.7456 0.4986; 0.3347 0.6664 0.7502; 0.5019 0.9153 0.7492; 0.6668 0.0000 0.0003; 0.8336 0.2506 0.0006; 0.6672 0.1675 0.2508; 0.8332 0.4177 0.2565; 0.6685 0.0007 0.5001; 0.8325 0.2555 0.4983; 0.6690 0.1673 0.7505; 0.8303 0.4170 0.7464; 0.6679 0.5013 0.9953; 0.8327 0.7496 0.9981; 0.8329 0.9163 0.2521; 0.8316 0.7474 0.4981; 0.6657 0.6632 0.7464; 0.8327 0.9152 0.7495", "Ge": "0.3328 0.0006 0.4999; 0.5039 0.4187 0.7486; 0.6664 0.6669 0.2527", "N": "0.9997 0.9991 0.1891; 0.1674 0.2497 0.1900; 0.0015 0.1649 0.4392; 0.1672 0.4187 0.4409; 0.0004 0.9991 0.6894; 0.1665 0.2498 0.6880; 0.0003 0.1663 0.9389; 0.1662 0.4160 0.9379; 0.0008 0.5005 0.1872; 0.1669 0.7510 0.1887; 0.0009 0.6683 0.4379; 0.1724 0.9181 0.4412; 0.0001 0.5001 0.6888; 0.1675 0.7488 0.6887; 0.9998 0.6670 0.9382; 0.1672 0.9167 0.9378; 0.3342 0.9998 0.1886; 0.5011 0.2504 0.1867; 0.3330 0.1603 0.4419; 0.4881 0.4094 0.4333; 0.3337 0.0009 0.6829; 0.5002 0.2550 0.6912; 0.3327 0.1658 0.9375; 0.4975 0.4152 0.9346; 0.3332 0.5002 0.1864; 0.5033 0.7480 0.1884; 0.3328 0.6661 0.4383; 0.4929 0.9204 0.4413; 0.3386 0.4969 0.6914; 0.4997 0.7501 0.6866; 0.3333 0.6667 0.9383; 0.4992 0.9169 0.9374; 0.6664 0.9990 0.1893; 0.8323 0.2503 0.1875; 0.6667 0.1653 0.4390; 0.8430 0.4120 0.4348; 0.6660 0.0006 0.6884; 0.8340 0.2490 0.6883; 0.6667 0.1661 0.9382; 0.8342 0.4159 0.9387; 0.6660 0.5067 0.1866; 0.8293 0.7474 0.1881; 0.6657 0.6869 0.4246; 0.8358 0.9180 0.4396; 0.6613 0.4972 0.7048; 0.8320 0.7489 0.6869; 0.6661 0.6688 0.9376; 0.8333 0.9166 0.9385"}}, "run_times": ["one phase's search with PET-MAD, and its r²SCAN+rVV10 relaxations in our DFT code, 6 runs (95 atoms): 201 to 879 s each on 8 vCPUs (AMD EPYC).", "one route's r²SCAN+rVV10 relaxations and elastic bands in our DFT code, with starts and steps from PET-MAD (95 atoms): 577 s on 8 vCPUs (AMD EPYC).", "r²SCAN+rVV10 single points in our DFT code, with a search for lower electronic states and Bader charges (95 atoms): 2,146 s on 8 vCPUs (Intel Xeon).", "the phases, bands and saddle relaxed again in r²SCAN, in our DFT code, with steps from PET-MAD (95 atoms): 1,602 s on 8 vCPUs (Intel Xeon).", "r²SCAN single points in our DFT code, with a search for lower electronic states (95 atoms): 515 s on 8 vCPUs (Intel Xeon).", "the phases, bands and saddle relaxed again in PBEsol, in our DFT code, with steps from PET-MAD (95 atoms): 815 s on 8 vCPUs (Intel Xeon).", "PBEsol single points in our DFT code, with a search for lower electronic states (95 atoms): 239 s on 8 vCPUs (Intel Xeon).", "the phases, bands and saddle relaxed again in LDA, in our DFT code, with steps from PET-MAD (95 atoms): 565 s on 8 vCPUs (Intel Xeon).", "LDA single points in our DFT code, with a search for lower electronic states (95 atoms): 111 s on 16 vCPUs (Intel Xeon).", "HSE06 single points in our DFT code, with a search for lower electronic states (95 atoms): 89 s on one H100."]}